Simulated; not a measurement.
{"formula": "RuP4", "space_group": "P2_1/c", "property": "quasiparticle band gap", "method": {"name": "G₀W₀ from r²SCAN with the DFT code's correction for the incomplete basis, without phonons or spin–orbit coupling, but for the values that name the coupling", "program": "The DFT code, with the basis correction from", "known_error": "In our tests on 13 compounds of Ru, Pd, Os, Ir or Pt, G₀W₀ from r²SCAN with the basis correction and the self-energy's diagonal alone missed 8 measured band gaps by 0.1 eV on average (by 13% in the median) and by 0.3 at worst, and was too wide in 5 and too narrow in 3. It lay from 0.12 eV below to 0.54 eV above the 5 measured optical gaps, which excitons can lower, and differed from them by 10% in the median. Spin–orbit coupling was included in those tests."}, "notes": ["For the gap with spin–orbit coupling, each band edge is moved as the coupling moves it in r²SCAN.", "Coordinates of k are in the reciprocal axes of the conventional cell."], "caution": "The crystal's structure or ground state is in some doubt; see the notes after the results.", "values": {"band_gap_eV": 1.3, "gap_type": "indirect, but nearly direct", "valence_top_at": "near k = (0.5, 0.46, 0)", "conduction_bottom_at": "zone-boundary point k = (0.5, 0, 0)", "least_direct_gap_eV": 1.35, "least_direct_gap_at": "near k = (0.23, 0.22, −0.38)", "numerical_error_eV": 0.25, "quasiparticle_weight_at_valence_top": 0.77, "quasiparticle_weight_at_conduction_bottom": 0.76, "gap_between_the_same_states_in_r²SCAN_eV": 0.96, "gap_between_the_same_states_with_bare_exchange_eV": 6.3, "band_gap_with_spin_orbit_eV": 1.3, "least_direct_gap_with_spin_orbit_eV": 1.35}, "measured": ["Measured: band gap 0.38 eV (r, CdP4 type, powder, 300 to 500 K, thermal gap, twice the resistivity activation energy, resistivity vs temperature)."], "structure": {"cell": {"a": 4.703, "b": 4.691, "c": 7.122, "beta": 99.49}, "sites": [["Ru", "2a", 0, 0, 0], ["P", "4e", 0.2151, 0.1911, 0.7485], ["P", "4e", 0.3797, 0.6493, 0.0888]], "relaxed_in": "r²SCAN", "starting_structure": "a calculated one from the Materials Project"}, "ground_state": {"method": "r²SCAN", "program": "dft", "energy_above_hull_meV_per_atom": 17, "band_gap_eV": 0.96, "magnetic_order": "none"}, "notes_on_the_results": {"notes": ["Other k-points, in another valley or along a flat band, lie so near an edge in energy that whether the gap is direct is too close to tell. Taken at face value, the valence band is 0.01 eV lower at a point near k = (0.27, 0.32, −0.38) than at a point near k = (0.5, 0.46, 0), and the conduction band is about as high at a point near k = (0.26, 0.19, −0.39) as at the zone-boundary point k = (0.5, 0, 0).", "On 96 k-points, with the screening and the empty bands cut off at 100 eV, G₀W₀'s gap is an unconverged 1.47 eV between the final edge states. Extrapolating the mesh, from 48 and 96 points, changes that by −0.01 eV. The DFT code's own correction for the incomplete basis, taken from two further runs on that finer mesh, one without it and one with it and with the program's own choice of bands and screening cutoff, changes it by −0.17 eV. An edge lies between the mesh's points, where the correction is interpolated. The numerical error is about ±0.25 eV, mostly from the basis. The basis's share of that error isn't measured for this crystal, but is taken as 40% of the correction, and at least 0.25 eV.", "The compact d levels of Ru converge very slowly with the basis in GW, so where they form a band edge, the gap rests on the DFT code's correction for that basis, and may be off by a few tenths of an eV. Its accuracy isn't established for Ru, where the error may be larger.", "Spin–orbit coupling changes r²SCAN's gap by under 0.02 eV.", "As is usual, this G₀W₀ takes only the self-energy's diagonal, and linearises the quasiparticle equation. The weights Z are from the runs without the basis correction.", "The DFT code gives the quasiparticle levels and their correction for the basis, and our own scripts extrapolate them in k-points and interpolate them onto a denser mesh of k-points.", "The remaining notes are on the crystal's structure and ground state.", "The crystal lies 17 meV per atom above another structure of this formula, a measured one (COD 1534314) in space group P-1."]}, "run_times": {"this_property": ["G₀W₀@r²SCAN quasiparticle energies with their ground state (10 atoms, 48 k-points, 388 bands, 100 eV screening cutoff): 48 s on 4 vCPUs (Intel Xeon).", "G₀W₀@r²SCAN quasiparticle energies with their ground state (10 atoms, 96 k-points, 388 bands, 100 eV screening cutoff): 16 s on 16 vCPUs (AMD EPYC).", "r²SCAN single point with band energies, 2 runs (10 atoms, 160 k-points): 12 s (bands at 4 k-points) and 17 s (bands at 40 k-points) on 4 vCPUs (Intel Xeon).", "G₀W₀@r²SCAN quasiparticle energies without the basis correction, with their ground state (10 atoms, 96 k-points, 388 bands, 100 eV screening cutoff): 2.5 min on 4 vCPUs (Intel Xeon).", "G₀W₀@r²SCAN quasiparticle energies with the basis correction, with their ground state (10 atoms, 96 k-points, 243 bands, 100 eV screening cutoff): 2.3 min on 4 vCPUs (Intel Xeon).", "r²SCAN+SOC single point with band energies (10 atoms, 90 k-points, with a search for the band edges over many further k-points): 5 s on 16 vCPUs (AMD EPYC).", "Together these used 30 vCPU-minutes."]}}